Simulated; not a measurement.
{"material": "KTaO₃/Ba₀.₅Sr₀.₅Hf₀.₇₅Ti₀.₂₅O₃ on KTaO₃(001)", "family": "junctions of perovskite oxides", "design": {"substrate": "KTaO3", "face": "001", "first": "KTaO3", "second": "Ba0.5Sr0.5Hf0.75Ti0.25O3"}, "junction": "KTaO₃/Ba₀.₅Sr₀.₅Hf₀.₇₅Ti₀.₂₅O₃ on KTaO₃(001)", "structure": "perovskite", "substrate": "KTaO₃", "face": "(001)", "method": {"program": "dft", "version": "0.2.0 for most permittivities and relaxations of superlattices", "settings": "PAW at 520 eV. Each layer is relaxed in r²SCAN as a strained bulk crystal. Its band edges are those of a dielectric-dependent hybrid, which is PBE0 with its share of exact exchange set once to the inverse of the layer's electronic permittivity in r²SCAN. r²SCAN adds the shifts from a finer k-mesh and from spin–orbit coupling. The potentials at the atoms of an r²SCAN superlattice line up the two layers, whose middles are held while the interfaces relax, and the barriers are the mean of its two interfaces'."}, "check_against_measurements": {"summary": "The barrier for holes was compared with five measured junctions (Schafranek et al., 2011; Treske et al., 2015; Baniecki et al., 2017; Kim et al., 2019; Hoffmann et al., 2026), which are too few for a verdict. Two of the five are photoemission values that their authors think 0.3 and 0.4 eV too small, and two more junctions were left out since laboratories disagree. Its mean error was 0.58 eV in a value, more than the measured values' mean size of 0.34 eV, and 0.43 eV in a change between two junctions, which beats predicting no change (0.73 eV) only through one of the five. Two barriers calculated as 1.1 eV were measured as 0.16 and 0.30 eV, and one calculated as −0.54 eV as 0.15 eV. HSE06, which hadn't been chosen beforehand, did better on the same five, with 0.37 eV in a value and 0.16 eV in a change. The barrier for electrons did worse than predicting no change, with a mean error of 1.2 eV on six junctions, whose values were derived from valence offsets and gaps, or from tunnelling fits that their authors call underestimates (Kim et al., 2017 and 2019; Cho et al., 2021). Alloys and the gaps are unchecked.", "properties": {"barrier for holes": {"bar": "missed, with too few cases, an error in a change of 0.43 eV, against a bar of 0.35 and 0.73 for predicting no change, and an error in a value of 0.58 eV, against a bar of 0.17", "least_change_taken_as_resolved": "0.75 eV"}}, "failed": {"barrier for electrons": "an error in a change of 0.83 eV, against a bar of 0.13 and 0.27 for predicting no change"}}, "warnings": "An alloy is one small ordered cell, the interfaces are undoped, and the atoms don't vibrate. Whether a layer could be grown, or would relax its strain, separate or take another structure, is untested. Each bulk layer keeps a centre of inversion, so a ferroelectric is calculated unpolarised. The superlattice's free planes can polarise. In five junctions with a titanate, barring their moves in the plane changed the r²SCAN line-up by up to 0.05 eV. Relaxed in the DFT code's r²SCAN, eleven alloys' lattice constants lay from 0.1% below to 0.8% above the interpolated ones, so an alloy's strains can be out by that much. Two B cations in equal amounts are in rock-salt order, whose gap may be far from a random alloy's. The layers share an AO plane at one interface and a BO₂ plane at the other, and the barriers are the mean of the two. Those planes leave no charge even where the cations' valences differ, so any electron gas is left out.", "definitions": "The barrier for electrons is the second layer's conduction edge less the first's, and that for holes is the first's valence edge less the second's. Of the four methods, the last is the result, and the only one that the check against measurements speaks of. The substrate only sets the lattice in the plane. Strain is positive under tension, against a lattice that in an alloy is interpolated linearly between calculated ones.", "barriers_from_the_first_layer_into_the_second_eV": {"r²SCAN": {"electrons": 0.475, "holes": 0.041}, "HSE06": {"electrons": 0.619, "holes": 0.082}, "dielectric-dependent hybrid": {"electrons": 0.644, "holes": 0.171}, "that hybrid with spin–orbit coupling": {"electrons": 0.787, "holes": 0.129}}, "calculated_alignment": "straddling (type I)", "layers": [{"material": "KTaO₃", "is_an_ordered_model_of_an_alloy": false, "strains_along_the_cell_vectors_in_the_plane_percent": [0.0, 0.0], "principal_strains_in_the_plane_percent": [0.0, 0.0], "strain_along_the_growth_percent": -0.0, "mean_bonds_A": {"Ta–O": 1.995}, "mean_B_O_B_angles_degrees": {"in the plane": 180.0, "across the plane": 180.0}, "electronic_permittivity_r2scan": 4.91, "share_of_exact_exchange": 0.204, "orbitals_of_the_edges_r2scan": {"valence": {"O 2p": 1.0}, "conduction": {"Ta 5d": 1.0}}, "gap_eV": {"r²SCAN": 2.626, "HSE06": 3.579, "dielectric-dependent hybrid": 3.922, "that hybrid with spin–orbit coupling": 3.775}, "structure_before_relaxing_A": {"symbols": ["O", "O", "O", "O", "O", "O", "O", "O", "O", "O", "O", "O", "Ta", "Ta", "Ta", "Ta", "K", "K", "K", "K"], "cell": [[5.643, 0.0, 0.0], [0.0, 5.643, 0.0], [0.0, 0.0, 7.98]], "positions": [[1.269675, 1.551825, -0.19951], [4.091175, 1.269675, 0.19951], [1.551825, 4.373325, -0.19951], [4.373325, 4.091175, 0.19951], [0.282136, 0.0, 1.995], [2.539364, 2.8215, 1.995], [1.269675, 1.551825, 4.18951], [4.091175, 1.269675, 3.79049], [1.551825, 4.373325, 4.18951], [4.373325, 4.091175, 3.79049], [-0.282136, 0.0, 5.985], [3.103636, 2.8215, 5.985], [0.0, 0.0, 0.0], [2.8215, 2.8215, 0.0], [0.0, 0.0, 3.99], [2.8215, 2.8215, 3.99], [2.8215, 0.0, 1.995], [0.0, 2.8215, 1.995], [2.8215, 0.0, 5.985], [0.0, 2.8215, 5.985]]}, "structure_after_relaxing_A": {"symbols": ["O", "O", "O", "O", "O", "O", "O", "O", "O", "O", "O", "O", "Ta", "Ta", "Ta", "Ta", "K", "K", "K", "K"], "cell": [[5.643, 0.0, 0.0], [0.0, 5.643, 0.0], [0.0, 0.0, 7.979833]], "positions": [[1.410542, 1.410984, 7.979311], [4.232042, 1.410516, 0.000522], [1.410958, 4.232484, 7.979311], [4.232458, 4.232016, 0.000522], [0.000791, -5.2e-05, 1.994958], [2.820709, 2.821448, 1.994958], [1.410542, 1.410984, 3.990439], [4.232042, 1.410516, 3.989395], [1.410958, 4.232484, 3.990439], [4.232458, 4.232016, 3.989395], [5.642209, 5.2e-05, 5.984875], [2.822291, 2.821552, 5.984875], [0.0, -0.0, 0.0], [2.8215, 2.8215, 0.0], [0.0, -0.0, 3.989917], [2.8215, 2.8215, 3.989917], [2.821659, -0.000217, 1.994958], [-0.000159, 2.821283, 1.994958], [2.821341, 0.000217, 5.984875], [0.000159, 2.821717, 5.984875]]}}, {"material": "Ba₀.₅Sr₀.₅Hf₀.₇₅Ti₀.₂₅O₃", "is_an_ordered_model_of_an_alloy": true, "strains_along_the_cell_vectors_in_the_plane_percent": [-2.35, -2.35], "principal_strains_in_the_plane_percent": [-2.35, -2.35], "strain_along_the_growth_percent": 2.05, "mean_bonds_A": {"Hf–O": 2.065, "Ti–O": 1.972}, "mean_B_O_B_angles_degrees": {"in the plane": 164.4, "across the plane": 180.0}, "electronic_permittivity_r2scan": 4.57, "share_of_exact_exchange": 0.219, "orbitals_of_the_edges_r2scan": {"valence": {"O 2p": 0.969, "Hf 5p": 0.007, "Hf 4f": 0.008, "Ba 5p": 0.014}, "conduction": {"O 2p": 0.016, "Hf 5d": 0.236, "Ti 3d": 0.745}}, "gap_eV": {"r²SCAN": 3.142, "HSE06": 4.281, "dielectric-dependent hybrid": 4.737, "that hybrid with spin–orbit coupling": 4.69}, "structure_before_relaxing_A": {"symbols": ["O", "O", "O", "O", "O", "O", "O", "O", "O", "O", "O", "O", "Hf", "Hf", "Hf", "Ti", "Ba", "Sr", "Ba", "Sr"], "cell": [[5.643, 0.0, 0.0], [0.0, 5.643, 0.0], [0.0, 0.0, 8.290621]], "positions": [[1.269675, 1.551825, -0.207259], [4.091175, 1.269675, 0.207259], [1.551825, 4.373325, -0.207259], [4.373325, 4.091175, 0.207259], [0.282159, 0.0, 2.072655], [2.539341, 2.8215, 2.072655], [1.269675, 1.551825, 4.35257], [4.091175, 1.269675, 3.938052], [1.551825, 4.373325, 4.35257], [4.373325, 4.091175, 3.938052], [-0.282159, 0.0, 6.217966], [3.103659, 2.8215, 6.217966], [0.0, 0.0, 0.0], [2.8215, 2.8215, 0.0], [0.0, 0.0, 4.145311], [2.8215, 2.8215, 4.145311], [2.8215, 0.0, 2.072655], [0.0, 2.8215, 2.072655], [2.8215, 0.0, 6.217966], [0.0, 2.8215, 6.217966]]}, "structure_after_relaxing_A": {"symbols": ["O", "O", "O", "O", "O", "O", "O", "O", "O", "O", "O", "O", "Hf", "Hf", "Hf", "Ti", "Ba", "Sr", "Ba", "Sr"], "cell": [[5.643, 0.0, 0.0], [0.0, 5.643, 0.0], [-6.2e-05, -1.9e-05, 8.340161]], "positions": [[1.093849, 1.729073, 8.340289], [3.947871, 1.127915, 9.1e-05], [1.695067, 4.515066, 8.34007], [4.549089, 3.913908, -0.000128], [-3e-06, -0.000188, 2.095449], [2.82154, 2.821592, 2.140374], [1.518891, 1.383633, 4.17], [4.303237, 1.560824, 4.170005], [1.339701, 4.082156, 4.170156], [4.124047, 4.259348, 4.170161], [5.642941, 0.000169, 6.244712], [2.821398, 2.821389, 6.199787], [-0.0, 0.0, -0.0], [2.8215, 2.8215, -0.0], [-3.1e-05, -1e-05, 4.170081], [2.821469, 2.82149, 4.170081], [2.821465, 1.5e-05, 2.149581], [-3.9e-05, 2.821529, 2.147102], [2.821473, -3.5e-05, 6.19058], [-2.3e-05, 2.821452, 6.193059]]}}], "superlattice": {"thicknesses_A": {"Ba₀.₅Sr₀.₅Hf₀.₇₅Ti₀.₂₅O₃": 22.9, "KTaO₃": 25.9}, "atoms_held": [1, 3, 6, 8, 11, 14, 17, 20, 23, 26, 29, 31, 34, 36, 39, 42, 45, 48, 51, 53, 56, 59, 63, 66, 70, 73, 76, 79, 82, 85, 89, 92, 95, 98, 102, 105, 108, 111, 115, 118], "structure_before_relaxing_A": {"symbols": ["O", "O", "O", "O", "O", "O", "O", "O", "O", "O", "O", "O", "O", "O", "O", "O", "O", "O", "O", "O", "O", "O", "O", "O", "O", "O", "O", "O", "O", "O", "O", "O", "O", "Hf", "Hf", "Hf", "Hf", "Hf", "Hf", "Hf", "Hf", "Ti", "Ti", "Ti", "Ba", "Ba", "Ba", "Sr", "Sr", "Sr", "Ba", "Ba", "Sr", "Sr", "Sr", "O", "O", "O", "O", "O", "O", "O", "O", "O", "O", "O", "O", "O", "O", "O", "O", "O", "O", "O", "O", "O", "O", "O", "O", "O", "O", "O", "O", "O", "O", "O", "O", "O", "O", "O", "O", "O", "O", "O", "Ta", "Ta", "Ta", "Ta", "Ta", "Ta", "Ta", "Ta", "Ta", "Ta", "Ta", "Ta", "Ta", "K", "K", "K", "K", "K", "K", "K", "K", "K", "K", "K", "K", "K"], "cell": [[5.643, 0.0, 0.0], [0.0, 5.643, 0.0], [-0.00017, -5.2e-05, 48.8699]], "positions": [[1.093911, 1.729092, 0.000128], [1.093849, 1.729073, 8.340289], [1.093787, 1.729054, 16.68045], [3.947809, 1.127896, 8.340252], [3.947747, 1.127877, 16.680413], [1.694958, 4.515033, 48.869809], [1.695067, 4.515066, 8.34007], [1.695005, 4.515047, 16.680231], [4.549027, 3.913889, 8.340033], [4.548965, 3.91387, 16.680194], [-3e-06, 5.642812, 2.095449], [5.642935, 5.642793, 10.43561], [5.642873, 5.642774, 18.775771], [2.82154, 2.821592, 2.140374], [2.821478, 2.821573, 10.480535], [2.821416, 2.821554, 18.820696], [1.518891, 1.383633, 4.17], [1.518829, 1.383614, 12.510161], [1.518767, 1.383595, 20.850322], [4.303237, 1.560824, 4.170005], [4.303175, 1.560805, 12.510166], [4.303113, 1.560786, 20.850327], [1.339701, 4.082156, 4.170156], [1.339639, 4.082137, 12.510317], [1.339577, 4.082118, 20.850478], [4.124047, 4.259348, 4.170161], [4.123985, 4.259329, 12.510322], [4.123923, 4.25931, 20.850483], [5.642941, 0.000169, 6.244712], [5.642879, 0.00015, 14.584873], [2.821398, 2.821389, 6.199787], [2.821336, 2.82137, 14.539948], [2.821274, 2.821351, 22.880109], [-0.0, 0.0, -0.0], [5.642938, 5.642981, 8.340161], [5.642876, 5.642962, 16.680322], [2.821438, 2.821481, 8.340161], [2.821376, 2.821462, 16.680322], [5.642969, 5.64299, 4.170081], [5.642907, 5.642971, 12.510242], [5.642845, 5.642952, 20.850403], [2.821469, 2.82149, 4.170081], [2.821407, 2.821471, 12.510242], [2.821345, 2.821452, 20.850403], [2.821465, 1.5e-05, 2.149581], [2.821403, -4e-06, 10.489742], [2.821341, 5.642977, 18.829903], [5.642961, 2.821529, 2.147102], [5.642899, 2.82151, 10.487263], [5.642837, 2.821491, 18.827424], [2.821473, 5.642965, 6.19058], [2.821411, 5.642946, 14.530741], [5.642977, 2.821452, 6.193059], [5.642915, 2.821433, 14.53322], [5.642853, 2.821414, 22.873381], [1.410371, 1.410932, 24.929879], [1.410371, 1.410932, 32.909712], [1.410371, 1.410932, 40.889545], [4.231872, 1.410464, 24.930923], [4.231872, 1.410464, 32.910756], [4.231872, 1.410464, 40.890589], [4.232042, 1.410516, 0.000522], [1.410787, 4.232432, 24.929879], [1.410788, 4.232432, 32.909712], [1.410787, 4.232432, 40.889545], [4.232288, 4.231964, 24.930923], [4.232288, 4.231964, 32.910756], [4.232288, 4.231964, 40.890589], [4.232458, 4.232016, 0.000522], [0.00062, 5.642896, 26.925359], [0.00062, 5.642896, 34.905192], [0.00062, 5.642896, 42.885025], [2.820538, 2.821396, 26.925359], [2.820538, 2.821396, 34.905192], [2.820538, 2.821396, 42.885025], [1.410371, 1.410932, 28.92084], [1.410372, 1.410932, 36.900673], [1.410371, 1.410932, 44.880506], [4.231872, 1.410464, 28.919796], [4.231872, 1.410464, 36.899629], [4.231872, 1.410464, 44.879462], [1.410788, 4.232432, 28.92084], [1.410787, 4.232432, 36.900673], [1.410788, 4.232432, 44.880506], [4.232288, 4.231964, 28.919796], [4.232288, 4.231964, 36.899629], [4.232288, 4.231964, 44.879462], [5.642039, -0.0, 22.935443], [5.642039, -0.0, 30.915276], [5.642039, -0.0, 38.895109], [5.642039, -0.0, 46.874942], [2.82212, 2.8215, 30.915276], [2.82212, 2.8215, 38.895109], [2.82212, 2.8215, 46.874942], [5.642829, 5.642948, 24.930401], [5.642829, 5.642948, 32.910234], [5.64283, 5.642948, 40.890067], [2.82133, 2.821448, 24.930401], [2.82133, 2.821448, 32.910234], [2.82133, 2.821448, 40.890067], [2.8215, 2.8215, -0.0], [5.64283, 5.642948, 28.920318], [5.64283, 5.642948, 36.900151], [5.64283, 5.642948, 44.879984], [2.82133, 2.821448, 28.920318], [2.82133, 2.821448, 36.900151], [2.82133, 2.821448, 44.879984], [2.821489, 5.642731, 26.925359], [2.821489, 5.642731, 34.905192], [2.821488, 5.642731, 42.885025], [5.64267, 2.821231, 26.925359], [5.64267, 2.821231, 34.905192], [5.64267, 2.821231, 42.885025], [2.82117, 0.000165, 22.935443], [2.82117, 0.000165, 30.915276], [2.82117, 0.000165, 38.895109], [2.82117, 0.000165, 46.874942], [-1.2e-05, 2.821665, 30.915276], [-1.2e-05, 2.821665, 38.895109], [-1.2e-05, 2.821665, 46.874942]]}, "structure_after_relaxing_A": {"symbols": ["O", "O", "O", "O", "O", "O", "O", "O", "O", "O", "O", "O", "O", "O", "O", "O", "O", "O", "O", "O", "O", "O", "O", "O", "O", "O", "O", "O", "O", "O", "O", "O", "O", "Hf", "Hf", "Hf", "Hf", "Hf", "Hf", "Hf", "Hf", "Ti", "Ti", "Ti", "Ba", "Ba", "Ba", "Sr", "Sr", "Sr", "Ba", "Ba", "Sr", "Sr", "Sr", "O", "O", "O", "O", "O", "O", "O", "O", "O", "O", "O", "O", "O", "O", "O", "O", "O", "O", "O", "O", "O", "O", "O", "O", "O", "O", "O", "O", "O", "O", "O", "O", "O", "O", "O", "O", "O", "O", "O", "Ta", "Ta", "Ta", "Ta", "Ta", "Ta", "Ta", "Ta", "Ta", "Ta", "Ta", "Ta", "Ta", "K", "K", "K", "K", "K", "K", "K", "K", "K", "K", "K", "K", "K"], "cell": [[5.643, 0.0, 0.0], [0.0, 5.643, 0.0], [-0.00017, -5.2e-05, 48.8699]], "positions": [[1.353179, 1.533576, 0.171476], [1.093849, 1.729073, 8.340289], [1.095399, 1.729494, 16.681783], [3.947809, 1.127896, 8.340252], [3.945426, 1.127626, 16.692141], [1.512988, 4.271331, 49.00469], [1.695067, 4.515066, 8.34007], [1.697474, 4.515157, 16.691884], [4.549027, 3.913889, 8.340033], [4.547968, 3.912727, 16.680612], [0.000262, 5.644555, 2.117504], [5.642935, 5.642793, 10.43561], [5.642312, 5.641939, 18.789666], [2.823505, 2.823232, 2.129883], [2.821478, 2.821573, 10.480535], [2.821888, 2.821995, 18.828987], [1.510097, 1.39827, 4.177798], [1.518829, 1.383614, 12.510161], [1.464838, 1.443125, 20.849373], [4.291154, 1.55322, 4.172738], [4.303175, 1.560805, 12.510166], [4.27099, 1.534369, 20.850465], [1.354225, 4.093753, 4.172505], [1.339639, 4.082137, 12.510317], [1.371452, 4.109081, 20.851015], [4.134452, 4.248149, 4.17937], [4.123985, 4.259329, 12.510322], [4.177068, 4.200659, 20.850963], [5.643608, 0.002006, 6.249552], [5.642879, 0.00015, 14.584873], [2.821859, 2.821884, 6.199678], [2.821336, 2.82137, 14.539948], [2.821029, 2.821817, 22.933998], [0.000124, 0.000618, 0.009433], [5.642938, 5.642981, 8.340161], [5.64275, 5.642913, 16.696008], [2.821438, 2.821481, 8.340161], [2.821424, 2.821565, 16.664287], [5.643215, 5.642155, 4.169313], [5.642907, 5.642971, 12.510242], [5.642692, 5.642836, 20.87758], [2.82188, 2.820302, 4.183656], [2.821407, 2.821471, 12.510242], [2.821357, 2.821464, 20.787168], [2.821491, -0.000763, 2.141999], [2.821403, -4e-06, 10.489742], [2.821109, 5.643021, 18.867158], [5.642336, 2.821102, 2.145931], [5.642899, 2.82151, 10.487263], [5.642648, 2.821224, 18.848531], [2.821766, 5.64249, 6.189627], [2.821411, 5.642946, 14.530741], [5.642853, 2.820934, 6.190696], [5.642915, 2.821433, 14.53322], [5.642573, 2.822258, 22.788534], [1.386661, 1.431642, 24.88], [1.410371, 1.410932, 32.909712], [1.412083, 1.412321, 40.889042], [4.249008, 1.425266, 24.881377], [4.231872, 1.410464, 32.910756], [4.230838, 1.412236, 40.889483], [4.131296, 1.373368, 0.134179], [1.393083, 4.218543, 24.881067], [1.410788, 4.232432, 32.909712], [1.41219, 4.231095, 40.889045], [4.255438, 4.212221, 24.879788], [4.232288, 4.231964, 32.910756], [4.230968, 4.230959, 40.889643], [4.29165, 4.110639, 0.171511], [-0.000223, 5.643191, 26.909601], [0.00062, 5.642896, 34.905192], [0.000421, 5.643467, 42.874609], [2.821043, 2.821664, 26.912348], [2.820538, 2.821396, 34.905192], [2.821523, 2.821679, 42.892672], [1.408979, 1.408293, 28.909277], [1.410372, 1.410932, 36.900673], [1.417185, 1.413789, 44.882169], [4.23365, 1.408446, 28.909061], [4.231872, 1.410464, 36.899629], [4.230578, 1.416923, 44.880955], [1.408832, 4.234614, 28.909328], [1.410787, 4.232432, 36.900673], [1.414145, 4.228061, 44.880951], [4.233505, 4.234761, 28.908954], [4.232288, 4.231964, 36.899629], [4.22766, 4.230751, 44.882043], [5.642653, 0.000988, 22.956123], [5.642396, -4.9e-05, 30.910449], [5.642039, 0.0, 38.895109], [5.643991, 0.001539, 46.831209], [2.82169, 2.821448, 30.911196], [2.82212, 2.8215, 38.895109], [2.822061, 2.822585, 46.918929], [5.642591, 5.64333, 24.929176], [5.642829, 5.642948, 32.910234], [5.642646, 5.64274, 40.892145], [2.821075, 2.821804, 24.853799], [2.82133, 2.821448, 32.910234], [2.821261, 2.821232, 40.884139], [2.821715, 2.822236, 0.030913], [5.642695, 5.643037, 28.926022], [5.64283, 5.642948, 36.900151], [5.64197, 5.641289, 44.8852], [2.821243, 2.821536, 28.891105], [2.82133, 2.821448, 36.900151], [2.820509, 2.819806, 44.871927], [2.821168, 5.643102, 26.911045], [2.821489, 5.642731, 34.905192], [2.821028, 5.642608, 42.882308], [5.642655, 2.82153, 26.923006], [5.64267, 2.821231, 34.905192], [5.642747, 2.821079, 42.882831], [2.821032, 0.000784, 22.836091], [2.821273, -1e-05, 30.910678], [2.82117, 0.000165, 38.895109], [2.821346, -0.000507, 46.874329], [-0.000191, 2.821463, 30.910934], [-1.2e-05, 2.821665, 38.895109], [0.000164, 2.821217, 46.883029]]}}, "run_times": ["r²SCAN relaxation of a strained layer in the DFT code, 4 runs (20 atoms): 20 to 99 s each on 16 vCPUs (AMD EPYC, Intel Xeon).", "r²SCAN bands and permittivity of a strained layer in the DFT code, 2 runs (20 atoms): 50 to 269 s each on 16 vCPUs (AMD EPYC, Intel Xeon).", "r²SCAN, HSE06, dielectric-dependent hybrid and spin–orbit levels of a strained layer in the DFT code, 2 runs (20 atoms): 105 to 290 s each on 16 vCPUs (AMD EPYC, Intel Xeon).", "r²SCAN relaxation of the superlattice (120 atoms): 227 s on 16 vCPUs (AMD EPYC)."]}